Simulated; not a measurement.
{"formula": "Ba3CaO4", "space_group": "Amm2", "property": "large polarons", "method": {"name": "r²SCAN, by Fröhlich's model and Feynman's solution of it, from the band masses, the Born charges and the vibrations at Γ", "program": "dft", "known_error": "In our tests on six simple semiconductors and halides, the electrons' coupling lay within 20% of the value that follows from measurements in five (listed by Devreese, arXiv:cond-mat/0004497) and was half of it in CuCl (whose measured phonon we took from memory), and holes, edges of d or f bands and compounds of Pb, Bi or Po weren't tested."}, "notes": ["Masses are in electron masses, at the polar phonons' energy from each band edge, and α is the Fröhlich coupling. The model leaves out short-range forces, which can trap a carrier whatever its α.", "The remaining notes are on the crystal's structure and ground state.", "The gap in r²SCAN is typically 20 to 30% too narrow, by our tests."], "caution": "Some of these results are doubtful; see the notes after them.", "structure": {"cell": {"a": 5.317, "b": 7.775, "c": 7.768}, "sites": [["Ba", "2a", 0, 0, 0], ["Ba", "4e", 0.5, 0.2499, 0.246], ["Ca", "2a", 0, 0, 0.4725], ["O", "2b", 0.5, 0, 0.5049], ["O", "2b", 0.5, 0, 0.9955], ["O", "4d", 0, 0.2205, 0.2879]], "relaxed_in": "r²SCAN", "starting_structure": "a calculated one from the Open Quantum Materials Database"}, "values": {"electron_frohlich_coupling": null, "electron_polaron_binding_meV": null, "electron_polaron_mass_m_e": null, "hole_frohlich_coupling": null, "hole_polaron_binding_meV": null, "hole_polaron_mass_m_e": null, "mean_longitudinal_polar_phonon_meV": null}, "ground_state": {"method": "r²SCAN", "program": "dft", "energy_above_hull_meV_per_atom": 103, "magnetic_order": "none"}, "notes_on_the_results": {"notes": ["A vibration at Γ is imaginary, at 156i cm⁻¹, so the crystal would distort. That vibration's kinetic energy is 67% O and 33% Ca.", "ε∞ is 3.78. What follows is for the undistorted crystal, and leaves out any vibration that stays imaginary with the long wave's own field. By the others, 1/ε∞ − 1/ε₀, as a mean over directions, is 0.224. The longitudinal polar modes that screen most lie between 31 and 57 meV. Of all this, only ε∞ counts as a value.", "Electrons, at Γ: the conductivity mass is 0.81, and α uses ⟨√m⟩² = 0.81. Summed over the polar modes, α is 3.32, and with a mean phonon of 51 meV the length √(ħ/2mω) is 9.6 Å. The polaron is bound by 178 meV, and its mass is 1.7. None of these numbers for the electrons counts as a value, since the crystal would distort.", "Holes, at Γ: the conductivity mass is 0.91, and α uses ⟨√m⟩² = 1.4. Summed over the polar modes, α is 4.40, and with a mean phonon of 51 meV the length √(ħ/2mω) is 7.3 Å. The polaron is bound by 239 meV, and its mass is 7.7. With the band's anisotropy, the coupling is taken to add to the polaron's mass as α = 6.32 would in a round band. By direction and band, the masses run from about 0.36 to 5.4 or more, so one mass stands for them only roughly. The polaron's mass is unsure, since at so strong a coupling it rises steeply with any error in α, and the carrier may trap itself. None of these numbers for the holes counts as a value, since the crystal would distort."]}, "run_times": {"this_property": ["r²SCAN DFPT Γ-point phonons, permittivity and Born charges with their ground state (8 atoms, 96 k-points, further k-points of its own for the field's response): 20 s on 16 vCPUs (AMD EPYC).", "r²SCAN single point with band energies, 3 runs (8 atoms, 54 k-points): from 8 s (bands at 10 k-points) to 12 s (bands at 56 k-points) on 4 vCPUs (AMD EPYC), summing to 30 s.", "Together these used 7.3 vCPU-minutes."]}}